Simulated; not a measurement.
{"formula": "Mg2Zn3SeS4", "space_group": "I-4m2", "property": "point defect", "of": {"defect": "Zn vacancy", "site": ["Zn", "2a", 0, 0, 0]}, "method": {"name": "r²SCAN supercell at one k-point, searched from several starting structures in PBEsol, corrected for its size, and set against HSE06's band edges", "program": "VASP 6.6.1, with our DFT code for the band edges and the permittivity, and pydefect 0.10.1 for the correction", "known_error": "This sort of defect wasn't checked systematically, but donors' levels deeper than 0.1 eV were 0.4 eV from measured ones on average, and anion vacancies' 0.6 eV, and localised holes were up to 0.8 eV too deep; formation energies were 0.5 eV off for Schottky and Frenkel pairs, nearly all in halides, and a like calculation of neutral oxygen vacancies was 0.8 eV off."}, "notes": ["The remaining notes are on the crystal's structure and ground state.", "The gap in r²SCAN is typically 20 to 30% too narrow, by our tests."], "caution": "Some of these results are doubtful; see the notes after them.", "structure": {"cell": {"a": 3.917, "c": 27.898}, "sites": [["Mg", "4e", 0, 0, 0.1925], ["Zn", "2a", 0, 0, 0], ["Zn", "4e", 0, 0, 0.4066], ["Se", "2c", 0, 0.5, 0.25], ["S", "4f", 0, 0.5, 0.0467], ["S", "4f", 0, 0.5, 0.6403]], "relaxed_in": "r²SCAN", "starting_structure": "a calculated one, made by putting other elements into a structure from the Materials Project or the Crystallography Open Database and relaxing it with the learned potential PET-OMat"}, "values": {"host_band_gap_eV": 3.53, "stable_charges": [4, 2, 0, -1, -2], "further_charges_may_be_stable": true, "transition_levels": [{"charges": "+4/+2", "above_valence_band_eV": 0.01, "below_conduction_band_eV": 3.52}, {"charges": "+2/0", "above_valence_band_eV": 0.78, "below_conduction_band_eV": 2.75}, {"charges": "0/-1", "above_valence_band_eV": null, "below_conduction_band_eV": null}, {"charges": "-1/-2", "above_valence_band_eV": 1.57, "below_conduction_band_eV": 1.96, "kind": "hole localised at the defect"}], "formation_energy_with_fermi_level_at_valence_band_top_eV": {"+4": 1.32, "+3": 1.42, "+2": 1.35, "0": 2.9, "-1": 3.75, "-2": 5.31}, "formation_energy_with_fermi_level_in_mid_gap_eV": 1.78, "growth_for_these_energies": {"favours_the_defect": "most", "chemical_potentials_from_elements_at_0_K_eV": {"Zn": -1.7}, "in_equilibrium_with": ["the phases into which the crystal would decompose, in its place", "elemental Se", "solid ZnSe from the Materials Project"]}, "opposite_growth": {"chemical_potentials_from_elements_at_0_K_eV": {"Zn": 0.0}, "in_equilibrium_with": ["the phases into which the crystal would decompose, in its place", "elemental Zn"], "adds_to_formation_energy_eV": 1.7}, "unpaired_electrons": {"+4": 0, "+2": 0, "0": 0, "-1": 1, "-2": 0}, "capture_of_a_carrier": {"charge_before": -1, "captures": "electron", "zero_phonon_line_eV": 1.96, "relaxation_energy_eV": 0.52, "mean_phonon_energy_meV": 26, "huang_rhys_factor": 19.9, "classical_barrier_to_nonradiative_capture_eV": 1.0, "emission_peak_if_radiative_eV": 1.44, "emission_width_at_300_K_eV": 0.4}}, "ground_state": {"method": "r²SCAN", "program": "our DFT code", "energy_above_hull_meV_per_atom": 41, "magnetic_order": "none"}, "notes_on_the_results": {"notes": ["Charges from +4 to −2 were calculated, in a supercell of 90 atoms whose images lie 11.7 Å apart. There, at one mean-value k-point, away from Γ, VASP relaxed 33 defect structures with PBEsol, and then, with r²SCAN, the best at each charge that the defect held. A relaxation stops, often at its first step in the second functional, once it is predicted to gain under 4 meV more in the first or 8 meV in the second, and that gain is counted. One that runs out of steps may have up to 50 meV left. The size correction (after Kumagai and Oba) uses a static permittivity of 7.5 to 7.9 by axis. Of two sites it is on the one that is lowest at a charge of −2, by 0.02 eV in PBEsol. Its other charges were started only there, and on another site its levels may differ.", "Aligned by the mean electrostatic potential, HSE06's valence-band top lies 0.45 eV below r²SCAN's, and its conduction-band bottom 0.12 eV above r²SCAN's, whose gap is 2.96 eV with the supercell's settings. Unless it is said below, a deep level stays put while those edges move, so its depth changes by that edge's shift.", "The level (+4/+2) takes more than one electron at once, but there the charge +3 lies 0.08 eV higher, so near that a negative U isn't shown. The level (+2/0) takes more than one electron at once, and there the charge +1 lies at most 0.78 eV higher (which is what a free hole adds to the charge of 0), so the size of any negative U isn't known. The level (0/−1) isn't settled, since if the localised hole comes out too deep, it comes out too near the valence band. The crossing (0/−2) doesn't depend on that, and lies 1.21 eV above the valence-band top. At the level (−1/−2) the hole is localised on a single S (one with 3 Zn neighbours). Its energy is taken from the orbital that it empties, in the distorted cell with that orbital filled, since r²SCAN would spread it out, and moves with the valence-band top from r²SCAN to HSE06.", "At a charge of −2, its 4 nearest S (at first 2.35 Å away) move about 0.05 Å inwards. At a charge of 0, its 4 nearest S (at first 2.35 Å away) move by up to 0.5 Å inwards, and two S have formed a bond of 2.12 Å. At a charge of +2, one S atom nearby moves 2.2 Å, into the empty site, and then has 2 S at 2.09 Å. At a charge of +4, one S atom nearby moves 1.9 Å, into the empty site, and then has 2 S at 1.98 to 2.11 Å, while one other S atom moves 1.9 Å towards the site, and 4 atoms have between them formed 3 S–S bonds of 1.98 to 2.11 Å. At a charge of −1 the defect has the localised hole. 67% of its orbital is on one S. The S's 3 bonds to Zn, of 2.27 Å, lengthen by 0.09 Å. The S moves 0.29 Å relative to those neighbours.", "These energies put the crystal 41 meV per atom above its competing phases of other formulas, so it is taken as level with them, which narrows the chemical potentials' range or fixes them.", "At a charge of −1 the defect can capture an electron from the conduction-band bottom, which frees 1.96 eV. The atoms then move, by 3.4 amu^½ Å in mass-weighted distance, and give 0.52 eV to phonons, so the emission peaks at 1.44 eV. Of that relaxation, 0.13 eV is the correction for the cell's size, mostly for the ions' polarisation beyond it. The motion and its forces are only those within the cell. By the forces that set off that motion, the phonons' mean energy is 26 meV, and so the Huang–Rhys factor is 20. That makes the band 0.27 eV wide at half its height in the cold, and 0.40 eV at 300 K. The two states' parabolas cross 1.0 eV up, which is the classical barrier to capture without light. Any error in HSE06's gap passes into these energies. Stiff modes rule the phonons' mean energy, so the Huang–Rhys factor is a lower bound. In our tests in GaN, this method's emission peaks were 0.15 to 0.9 eV too low.", "At a charge of 0 or above, the vacancy's holes can bond the anions around it in many ways. So further starting structures brought those anions together, or moved one towards the empty site. The most promising new structures, if any, were also relaxed in r²SCAN, and count where it finds them clearly lower. A still lower one isn't ruled out. That near the valence-band top, and at so high a charge, (+4/+2) may not lie in the gap at all, given the error of the correction for the cell's size.", "These numbers aren't settled, and are only for information. Counted from the valence-band top, the runs put the level (0/−1) at 0.84 eV.", "With the Fermi level less than 0.87 eV below the conduction-band bottom its energy is below zero, so it would form until it had pushed the Fermi level back.", "The size correction reaches 2.6 eV, so the energy at a charge of +4 is less sure. The level (+4/+2) lies inside r²SCAN's own valence band, and would leave the gap if it moved with that edge to HSE06's. Only the nearest neighbours are listed, so longer bonds may be left out. HSE06 often makes so wide a gap too narrow, by a few tenths of an eV or, in the widest, by over 2 eV, so levels may lie further from one edge or both than is given, and one just inside the true gap may be missed. The edges' error also passes into the formation energies of charged states, and of those with a shallow or localised carrier."]}, "run_times": {"this_property": ["Our DFT code, r²SCAN single point (10 atoms, 49 k-points): 7 s on 4 vCPUs (AMD EPYC).", "Our DFT code, HSE06 single point with band energies (10 atoms, 49 k-points, bands at 2 k-points): 62 s on 16 vCPUs (AMD EPYC).", "Our DFT code, r²SCAN single point with band energies (10 atoms, 144 k-points, bands at 4 k-points): 10 s on 4 vCPUs (AMD EPYC).", "Our DFT code, r²SCAN DFPT Γ-point phonons, permittivity and Born charges with their ground state (10 atoms, 81 k-points, further k-points of its own for the field's response): 51 s on 4 vCPUs (AMD EPYC 9R45).", "pydefect, finite-size charge corrections, 40 runs: 2 to 5 s each on 4 vCPUs (AMD EPYC), summing to 97 s.", "Its runs, timed or not, include those on the perfect crystal, and any on an element, but not those behind its hull of competing phases."]}}